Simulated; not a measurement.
{"formula": "BiSb3Te6", "space_group": "R3m", "property": "Raman spectrum", "method": {"name": "harmonic modes at Γ, from force constants by displacements in r²SCAN+rVV10, and Born charges and Raman tensors by perturbation theory in r²SCAN, with Placzek's formula for a powder's areas at 532 nm and 300 K, off resonance", "program": "The DFT code, with our own scripts for the modes, their symmetries and their areas", "known_error": "In our tests on 40 insulators, half of 110 measured Raman lines were met within 1.4%, and nine in ten within 7%."}, "notes": ["Strongest means of largest area. Widths aren't calculated, and a narrow line may stand taller.", "Only a few kinds of bond are examined in naming a mode's motion, so it may also stretch others.", "Polar modes are given at their transverse frequencies, with only the Raman area that is scattered within about 15 cm⁻¹ of those. Their longitudinal and oblique waves scatter at other frequencies, and are left out of the lines, the total and the shares.", "The vibrations are calculated without spin–orbit coupling, which can shift them with such heavy atoms.", "Stability away from Γ wasn't calculated.", "The remaining notes are on the crystal's structure and ground state.", "The ground state's two gaps alone don't show whether spin–orbit coupling has inverted the bands.", "Without spin–orbit coupling, the gap in r²SCAN+rVV10 of a compound of Pb, Bi or Po can be far wider than the real one, as it is in PbTe and Bi₂Te₃.", "With spin–orbit coupling a gap in r²SCAN+rVV10 is usually too narrow, unless the bands are inverted, so it needn't be nearer the real one than the gap without."], "caution": "Some of these results are doubtful; see the notes after them.", "values": {"lines_allowed_by_symmetry": 18, "strongest_line_cm-1": null, "strongest_line_percent_of_area": null, "strongest_line_efficiency_1e-9_per_cm_per_sr": null, "total_efficiency_1e-9_per_cm_per_sr": null, "lines": [{"frequency_cm-1": 15, "symmetry": "E", "area_percent_of_strongest": null, "kinetic_energy_and_motion": "Te 45%, Sb 38%, Bi 17%"}, {"frequency_cm-1": 25, "symmetry": "A1", "area_percent_of_strongest": null, "kinetic_energy_and_motion": "Te 57%, Sb 28%"}, {"frequency_cm-1": 41, "symmetry": "E", "area_percent_of_strongest": null, "kinetic_energy_and_motion": "Te 38%, Bi 31%, Sb 31%"}, {"frequency_cm-1": 46, "symmetry": "E", "area_percent_of_strongest": null, "kinetic_energy_and_motion": "Sb 57%, Te 41%"}, {"frequency_cm-1": 61, "symmetry": "A1", "area_percent_of_strongest": null, "kinetic_energy_and_motion": "Te 58%, Sb 25%, Bi 17%"}, {"frequency_cm-1": 63, "symmetry": "E", "area_percent_of_strongest": null, "kinetic_energy_and_motion": "Sb 49%, Te 43%; stretches Sb–Te"}, {"frequency_cm-1": 68, "symmetry": "A1", "area_percent_of_strongest": null, "kinetic_energy_and_motion": "Te 61%, Sb 32%"}, {"frequency_cm-1": 82, "symmetry": "E", "area_percent_of_strongest": null, "kinetic_energy_and_motion": "Te 58%, Sb 33%; stretches Sb–Te"}, {"frequency_cm-1": 103, "symmetry": "E", "area_percent_of_strongest": null, "kinetic_energy_and_motion": "Te 99%"}, {"frequency_cm-1": 104, "symmetry": "E", "area_percent_of_strongest": null, "kinetic_energy_and_motion": "Te 96%"}, {"frequency_cm-1": 109, "symmetry": "E", "area_percent_of_strongest": null, "kinetic_energy_and_motion": "Te 61%, Sb 29%; stretches Sb–Te"}, {"frequency_cm-1": 112, "symmetry": "A1", "area_percent_of_strongest": null, "kinetic_energy_and_motion": "Te 97%; stretches Sb–Te"}, {"frequency_cm-1": 113, "symmetry": "E", "area_percent_of_strongest": null, "kinetic_energy_and_motion": "Te 61%, Sb 35%; stretches Sb–Te"}, {"frequency_cm-1": 117, "symmetry": "A1", "area_percent_of_strongest": null, "kinetic_energy_and_motion": "Te 100%"}, {"frequency_cm-1": 145, "symmetry": "A1", "area_percent_of_strongest": null, "kinetic_energy_and_motion": "Te 54%, Bi 38%; stretches Bi–Te"}, {"frequency_cm-1": 160, "symmetry": "A1", "area_percent_of_strongest": null, "kinetic_energy_and_motion": "Sb 53%, Te 41%; stretches Sb–Te"}, {"frequency_cm-1": 169, "symmetry": "A1", "area_percent_of_strongest": null, "kinetic_energy_and_motion": "Sb 62%, Te 37%; stretches Sb–Te"}, {"frequency_cm-1": 171, "symmetry": "A1", "area_percent_of_strongest": null, "kinetic_energy_and_motion": "Sb 63%, Te 37%; stretches Sb–Te"}], "optical_modes_by_where_symmetry_allows_them": {"Raman and infrared": "9A1 + 9E"}, "mean_electronic_permittivity": 33.29}, "structure": {"cell": {"a": 4.31, "c": 62.267}, "sites": [["Bi", "3a", 0, 0, 0], ["Sb", "3a", 0, 0, 0.1034], ["Sb", "3a", 0, 0, 0.4999], ["Sb", "3a", 0, 0, 0.6017], ["Te", "3a", 0, 0, 0.1937], ["Te", "3a", 0, 0, 0.2999], ["Te", "3a", 0, 0, 0.4097], ["Te", "3a", 0, 0, 0.6949], ["Te", "3a", 0, 0, 0.8017], ["Te", "3a", 0, 0, 0.9081]], "relaxed_in": "r²SCAN+rVV10", "starting_structure": "a calculated one from the Materials Project"}, "ground_state": {"method": "r²SCAN+rVV10", "program": "dft", "energy_above_hull_meV_per_atom": 0, "magnetic_order": "none"}, "notes_on_the_results": {"notes": ["In r²SCAN+rVV10 the least direct gap is only 0.39 eV, under our limit of 0.7 eV, below which a response of third order depends strongly on the gap, and may not be converged. So the lines' areas are unsettled, and nothing that rests on them counts as a value.", "Its lines under 50 cm⁻¹ aren't counted among the strongest, in the shares or in the efficiencies. They lie close to the laser's own line, and their areas go nearly as the inverse square of an unsure frequency. As calculated, and in percent of the strongest line above 50 cm⁻¹, those areas are under 1 at 15, under 1 at 25, under 1 at 41 and 3 at 46 cm⁻¹.", "By the unsettled areas, the line of largest area above 50 cm⁻¹, at 113 cm⁻¹ and of symmetry E, has an efficiency of 2490561 × 10⁻⁹ per cm and steradian, and 65% of the area of all the transverse lines above 50 cm⁻¹. Together, they have 3827302 × 10⁻⁹ per cm and steradian.", "With a least direct gap of only 0.39 eV in r²SCAN+rVV10, the Raman strengths are rough, and in our test a gap of 1.2 eV gave ZnO the wrong strongest line. They grow fast as a gap narrows, so any error in the gap shows in them, and a laser of 2.33 eV that is near the real gap, or above it, gives other strengths, by resonance.", "The lowest frequency is too near zero to tell whether the crystal would distort, since for such a vibration a real one under 20 cm⁻¹ can't be told from an imaginary one."]}, "run_times": {"this_property": ["r²SCAN+rVV10 finite-difference Γ-point phonons with their ground state (10 atoms, 169 k-points): 2.5 min on 16 vCPUs (AMD EPYC).", "r²SCAN DFPT permittivity and Born charges with their ground state (10 atoms, 169 k-points, further k-points of its own for the field's response): 1.8 min on 16 vCPUs (AMD EPYC).", "r²SCAN DFPT Raman tensors and χ⁽²⁾ with their ground state (10 atoms, 49 k-points, 1,323-point k-mesh for the density and further k-points of its own for the field's response): 93 min on 16 vCPUs (AMD EPYC).", "Together these used 26 vCPU-hours."]}}